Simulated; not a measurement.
{"formula": "Ca4Al6O12(SO4)", "space_group": "I-4", "property": "second-order optical susceptibility", "method": {"name": "r²SCAN perturbation theory to third order, for the electrons at low frequency with the ions held", "program": "The DFT code for the response for the crystal's structure, with our own scripts for the figures over directions", "known_error": "In our tests on 17 crystals with gaps over 1.5 eV in r²SCAN, a main entry was typically 15% from the one measured with infrared light and at worst 3 times it, in NaNO₂, and small entries were far rougher."}, "notes": ["The response has local fields but no excitons, and keeps r²SCAN's own gap, which is about 5.1 eV on its k-mesh, though a mesh can miss the band edges.", "d is half of χ⁽²⁾, in Voigt's notation with x, y and z along a, b and c. Symmetry, and Kleinman's at low frequency, gives the entries that aren't listed, and all change sign in the inverted crystal.", "A powder's d is Kurtz and Perry's root mean square over orientations, which ignores phase matching. The largest d is a size, without its sign.", "Miller's ratio is the powder's d over the cube of the mean linear susceptibility.", "The remaining notes are on the crystal's structure and ground state.", "The gap in r²SCAN is typically 20 to 30% too narrow, by our tests."], "structure": {"cell": {"a": 9.232, "c": 9.31}, "sites": [["Ca", "8g", 0.2032, 0.2689, 0.0317], ["Al", "2a", 0, 0, 0], ["Al", "2b", 0, 0, 0.5], ["Al", "8g", 0.0131, 0.2489, 0.7458], ["S", "2c", 0, 0.5, 0.25], ["O", "8g", 0.0156, 0.3697, 0.1585], ["O", "8g", 0.0283, 0.841, 0.9057], ["O", "8g", 0.0701, 0.1474, 0.5978], ["O", "8g", 0.1477, 0.663, 0.7008]], "relaxed_in": "r²SCAN", "starting_structure": "a calculated one from the Alexandria database"}, "values": {"powder_d_pm_per_V": 0.24, "largest_d_with_pump_and_harmonic_polarised_alike_pm_per_V": 0.33, "light_polarised_for_that_d": "at θ = 55° from z and φ = −20° from x", "d_pm_per_V": {"d31": 0.22, "d14": -0.18}, "refractive_indices_for_light_polarised": {"across c": 1.576, "along c": 1.575}, "miller_ratio_pm_per_V": 0.074}, "measured": ["Measured on Ca4Al6O12SO4 (phase not stated): refractive index 1.568 (at 589 nm, only one index listed).", "Measured on Ca4Al6SO16 (cubic): refractive index 1.568.", "Measured on Ca4Al6O12(SO4) (cubic, distorted sodalite type, I4132): refractive index 1.569 (at 589 nm)."], "ground_state": {"method": "r²SCAN", "program": "dft", "energy_above_hull_meV_per_atom": 18, "magnetic_order": "none"}, "notes_on_the_results": {"notes": ["The structure was relaxed with older ones.", "The remaining notes are on the crystal's structure and ground state.", "Another structure of this formula, one from the Materials Project in space group Aem2, lies 8 meV per atom below the crystal."]}, "run_times": {"this_property": ["r²SCAN DFPT Raman tensors and χ⁽²⁾ with their ground state (27 atoms, 2×2×2 k-mesh, further k-points of its own for the field's response): 2.1 min on 16 vCPUs (Intel Xeon)."]}}